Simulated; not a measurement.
{"formula": "Ba3Pd8In", "space_group": "R3m", "property": "plasma frequency and Fermi velocity", "method": {"name": "r²SCAN", "program": "The DFT code and BoltzTraP2 26.3.1", "known_error": "In our tests on 28 metals, its plasma frequencies missed the measured ones by 13% in the median and were mostly too high, most of all in the magnets Fe and FeSn, at 1.7 and 2.6 times the measured."}, "notes": ["BoltzTraP2 interpolated the bands from 663 irreducible k-points. The sums over the Fermi surface are at 300 K, without spin–orbit coupling. The plasma frequency is Drude's, unscreened. All electrons are taken to have one mean free path λ, which isn't calculated. Correlations that make electrons heavier are left out."], "values": {"plasma_frequency_eV": 2.56, "rms_fermi_velocity_1e5_m_per_s": 3.55, "resistivity_times_mean_free_path_1e-16_ohm_m2": 28.2, "lowest_plasma_frequency_eV": 2.36, "highest_plasma_frequency_eV": 2.65, "resistivity_times_mean_free_path_along_best_axis_1e-16_ohm_m2": 26.7, "resistivity_times_mean_free_path_along_worst_axis_1e-16_ohm_m2": 31.9}, "structure": {"cell": {"a": 5.593, "c": 27.424}, "sites": [["Ba", "3a", 0, 0, 0], ["Ba", "3a", 0, 0, 0.1264], ["Ba", "3a", 0, 0, 0.5055], ["Pd", "3a", 0, 0, 0.3139], ["Pd", "3a", 0, 0, 0.8147], ["Pd", "9b", 0.1661, 0.8339, 0.9004], ["Pd", "9b", 0.1688, 0.8312, 0.3951], ["In", "3a", 0, 0, 0.6292]], "relaxed_in": "r²SCAN", "starting_structure": "a calculated one from the Alexandria database"}, "ground_state": {"method": "r²SCAN", "program": "dft", "energy_above_hull_meV_per_atom": 72, "magnetic_order": "none"}, "notes_on_the_results": {"notes": ["The plasma frequency is 2.65 eV in the ab plane and 2.36 along c, with a root mean square of 2.56. On their own k-mesh, these sums have 0.41 states per eV and atom at the Fermi level.", "The resistivity times λ is 26.7 × 10⁻¹⁶ Ω m² in the ab plane and 31.9 along c, with a harmonic mean of 28.2."]}, "run_times": {"this_property": ["r²SCAN single point with band energies (12 atoms, 196 k-points, bands at 42 k-points): 49 s on 4 vCPUs (Intel Xeon).", "r²SCAN single point with band energies, 6 runs (12 atoms, 196 k-points): from 13 s (bands at 98 k-points) to 47 s (bands at 663 k-points) on 16 vCPUs (AMD EPYC), summing to 3.1 min.", "BoltzTraP2, band interpolation and Boltzmann transport, 4 runs (12 atoms, 7 bands): from 6 s (98 irreducible k-points) to 10 s (663 irreducible k-points) on 4 vCPUs (AMD EPYC), summing to 31 s.", "Together these used 56 vCPU-minutes."]}}